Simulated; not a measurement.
{"formula": "Sr4RhNbO8", "space_group": "Cmmm", "property": "electronic permittivity and Born charges", "method": {"name": "HSE06 perturbation theory, with the ions held, on the structure from r²SCAN", "program": "dft", "known_error": "In our tests of HSE06 on 19 crystals without moments, the electronic permittivity was typically 2% from the measured one, and at worst 35% too low."}, "notes": ["The indices and the reflectance, at normal incidence, hold well below the gap and above the vibrations, and the polarisability is by Clausius and Mossotti's relation. A single permittivity is a mean over directions, and the single index and the reflectance follow from the mean electronic permittivity. The principal indices are listed lowest first, and the birefringence is their spread.", "Tensors have x along a and y in the plane of a and b, and a Born tensor is that of the atom at its site's listed position, with a row for each direction of the field. An element's sites are numbered in the structure's order.", "The structure's stability wasn't tested in HSE06.", "The remaining notes are on the crystal's structure and ground state.", "In our tests on compounds of Rh, Ir, Pd, Pt or Au with oxygen or a halogen, the gap in r²SCAN was typically 30 to 50% narrower than HSE06's, which may itself be too wide."], "values": {"electronic_permittivity": 4.46, "refractive_index": 2.11, "principal_refractive_indices": [2.068, 2.131, 2.132], "birefringence": 0.064, "reflectance_below_the_gap": 0.128, "electronic_polarisability_Å3_per_formula_unit": 25.1, "electronic_permittivity_tensor": [[4.55, 0, 0], [0, 4.28, 0], [0, 0, 4.54]], "born_charges_e": [{"site": "Sr1", "mean": 2.53, "tensor": [[2.38, 0, 0], [0, 2.81, 0], [0, 0, 2.4]]}, {"site": "Sr2", "mean": 2.53, "tensor": [[2.45, 0, 0], [0, 2.71, 0], [0, 0, 2.43]]}, {"site": "Rh", "mean": 2.29, "tensor": [[2.23, 0, 0], [0, 2.4, 0], [0, 0, 2.24]]}, {"site": "Nb", "mean": 7.37, "tensor": [[8.2, 0, 0], [0, 5.81, 0], [0, 0, 8.09]]}, {"site": "O1", "mean": -2.22, "tensor": [[-1.67, 0, 0], [0, -3.32, 0], [0, 0, -1.66]]}, {"site": "O2", "mean": -2.58, "tensor": [[-1.95, 0, 0], [0, -3.82, 0], [0, 0, -1.96]]}, {"site": "O3", "mean": -2.55, "tensor": [[-3.21, 0, -1.69], [0, -1.24, 0], [-1.71, 0, -3.19]]}]}, "structure": {"cell": {"a": 5.567, "b": 12.711, "c": 5.559}, "sites": [["Sr", "4i", 0, 0.3524, 0], ["Sr", "4j", 0, 0.1453, 0.5], ["Rh", "2a", 0, 0, 0], ["Nb", "2c", 0.5, 0, 0.5], ["O", "4i", 0, 0.1641, 0], ["O", "4j", 0, 0.3395, 0.5], ["O", "8o", 0.2527, 0, 0.2535]], "relaxed_in": "r²SCAN", "starting_structure": "a guess, made by putting other elements into another crystal's structure, and relaxing or resizing it with learned potentials"}, "ground_state": {"method": "r²SCAN", "program": "dft", "energy_above_hull_meV_per_atom": 0, "magnetic_order": "none"}, "run_times": {"this_property": ["HSE06 single point (14 atoms, 36 k-points): 20 s on 16 vCPUs (Intel Xeon).", "HSE06 DFPT permittivity and Born charges with their ground state (14 atoms, 36 k-points, further k-points of its own for the field's response): 2.0 min on 16 vCPUs (Intel Xeon).", "Together these used 37 vCPU-minutes."]}}